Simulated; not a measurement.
{"formula": "KFe4HC13O13", "space_group": "Cc", "property": "relaxed structure and formation energy", "method": {"name": "r²SCAN+rVV10", "program": "dft", "known_error": "On molecular and organic crystals with hydrogen in our tests, none with a Hubbard U, it put 14 formation energies 0.1 eV per atom below their measured enthalpies, and made volumes 5% too small, on average. Its competing phases and elements may have used any of our builds. Put on one zero, their energies agreed within 0.13 meV per atom in nine of ten, but about one magnetic run in fifty ended in another state."}, "notes": ["The hull is built from a list of measured and predicted phases of these elements, in the same method. Most of those were relaxed by a learned potential and then loosely by DFT, which in a few left the potential's cell as it was.", "In our tests the cohesive energies of 22 transition metals missed by 0.4 eV per atom on average, and a compound carries its elements' errors in proportion.", "A label such as Fe1 counts that element's sites, in the structure's order.", "Our list of phases has no other structure of this formula, so none was compared.", "The gap in r²SCAN+rVV10 is typically 20 to 30% too narrow, by our tests."], "caution": "Some of these results are doubtful; see the notes after them.", "values": {"formation_energy_eV_per_atom": -0.722, "energy_above_hull_meV_per_atom": 396, "cohesive_energy_eV_per_atom": 5.73, "band_gap_eV": 1.76, "gap_is_direct": true, "least_direct_gap_eV": 1.76, "density_g_per_cm3": 2.36, "volume_Å3_per_atom": 13.8, "magnetic_order": "none", "dimensions_of_bonding": 3, "is_polar": true, "nearest_neighbours_Å": {"C–O": 1.15, "Fe–H": 1.64, "Fe–C": 1.73, "K–O": 2.7}, "neighbours": {"K": "9 O at 2.70 to 3.12 Å", "Fe1 and Fe4": "1 H at 1.64 to 1.68 Å, 4 C (3 at 1.75 to 1.76 and 1 at 2.04 to 2.09 Å) and 3 Fe at 2.57 to 2.64 Å", "Fe2": "4 C (1 at 1.74, 2 at 1.77 and 1 at 2.11 Å), 1 O at 2.01 Å and 2 Fe at 2.61 and 2.64 Å", "Fe3": "5 C (4 at 1.73 to 1.86 and 1 at 2.42 Å) and 2 Fe at 2.57 and 2.63 Å [1 more C at 2.80 Å]", "H": "2 Fe at 1.64 and 1.68 Å (103° apart)", "C1, C2, C3, C4, C5, C6, C7, C8, C10, C11 and C13": "1 O at 1.15 to 1.16 Å and 1 Fe at 1.73 to 1.78 Å (O–C–Fe 173 to 179°)", "C9": "1 O at 1.16 Å and 2 Fe at 1.76 and 2.42 Å", "C12": "1 O at 1.26 Å and 4 Fe at 1.86 to 2.11 Å", "O1": "1 C at 1.26 Å, 1 Fe at 2.01 Å (C–O–Fe 77°) and 1 K at 2.93 Å", "O2, O6, O7, O8, O10, O11 and O13": "1 C at 1.15 to 1.16 Å and 1 K at 2.70 to 2.95 Å", "O3": "1 C at 1.15 Å and 1 K at 3.12 Å", "O4, O5, O9 and O12": "1 C at 1.15 Å"}, "shortest_distances_of_other_pairs_Å": {"K–C": 3.44}, "lowest_mixture_of_other_formulas": [{"formula": "KFe(CO3)2", "space_group": "R-3", "share_of_atoms": 0.312, "formation_energy_eV_per_atom": -1.702, "structure_is_from": "Alexandria"}, {"formula": "C", "share_of_atoms": 0.312}, {"formula": "Fe2O3", "space_group": "R-3c", "share_of_atoms": 0.234, "formation_energy_eV_per_atom": -1.735, "structure_is_from": "the Materials Project"}, {"formula": "CO2", "space_group": "Pa-3", "share_of_atoms": 0.094, "formation_energy_eV_per_atom": -1.384, "structure_is_from": "the Materials Project"}, {"formula": "H2O", "space_group": "R-3", "share_of_atoms": 0.047, "formation_energy_eV_per_atom": -1.067, "structure_is_from": "the Materials Project"}], "energy_above_that_mixture_meV_per_atom": 396}, "structure": {"cell": {"a": 9.152, "b": 13.487, "c": 14.318, "beta": 91.8}, "sites": [["K", "4a", -0.0028, 0.0515, -0.0031], ["Fe", "4a", 0.0164, 0.3746, 0.1344], ["Fe", "4a", 0.1891, 0.2483, 0.2249], ["Fe", "4a", 0.2733, 0.2169, 0.6767], ["Fe", "4a", 0.4643, 0.1743, 0.8056], ["H", "4a", 0.492, 0.0754, 0.7372], ["C", "4a", 0.0415, 0.4136, 0.3832], ["C", "4a", 0.0566, 0.3139, 0.0302], ["C", "4a", 0.1315, 0.1271, 0.6644], ["C", "4a", 0.1621, 0.4576, 0.1255], ["C", "4a", 0.1754, 0.311, 0.7317], ["C", "4a", 0.2596, 0.1625, 0.3086], ["C", "4a", 0.2577, 0.2679, 0.566], ["C", "4a", 0.2792, 0.3471, 0.28], ["C", "4a", 0.2853, 0.1339, 0.8265], ["C", "4a", 0.3175, 0.2283, 0.1371], ["C", "4a", 0.3786, 0.046, 0.59], ["C", "4a", 0.4638, 0.2634, 0.6906], ["C", "4a", 0.4735, 0.2784, 0.8785], ["O", "4a", 0.0317, 0.1576, 0.1746], ["O", "4a", 0.0356, 0.0735, 0.6502], ["O", "4a", 0.0828, 0.2723, 0.9625], ["O", "4a", 0.0866, 0.4746, 0.4319], ["O", "4a", 0.11, 0.3726, 0.7665], ["O", "4a", 0.1852, 0.0996, 0.8628], ["O", "4a", 0.258, 0.3022, 0.4922], ["O", "4a", 0.2562, 0.4878, 0.6132], ["O", "4a", 0.3078, 0.1086, 0.3633], ["O", "4a", 0.2988, 0.0104, 0.0553], ["O", "4a", 0.3461, 0.4087, 0.3174], ["O", "4a", 0.4059, 0.2158, 0.0831], ["O", "4a", 0.4771, 0.3482, 0.9251]], "relaxed_in": "r²SCAN+rVV10", "before_relaxation": {"source": "a measured one from the Crystallography Open Database", "space_group": "Cc", "cell": {"a": 9.416, "b": 13.905, "c": 14.604, "beta": 91.19}, "sites": [["K", "4a", 0, 0.0529, 0], ["Fe", "4a", 0.0159, 0.3749, 0.1361], ["Fe", "4a", 0.1847, 0.2487, 0.2223], ["Fe", "4a", 0.2776, 0.2153, 0.6771], ["Fe", "4a", 0.4644, 0.1766, 0.8046], ["H", "4a", 0.4788, 0.082, 0.7325], ["C", "4a", 0.045, 0.4089, 0.3826], ["C", "4a", 0.0507, 0.3166, 0.0299], ["C", "4a", 0.1398, 0.1239, 0.6679], ["C", "4a", 0.1645, 0.4535, 0.1267], ["C", "4a", 0.1794, 0.3085, 0.7322], ["C", "4a", 0.2546, 0.1581, 0.3004], ["C", "4a", 0.2573, 0.2649, 0.5672], ["C", "4a", 0.2788, 0.3413, 0.28], ["C", "4a", 0.2898, 0.1386, 0.8332], ["C", "4a", 0.3128, 0.2331, 0.1324], ["C", "4a", 0.3848, 0.0427, 0.5926], ["C", "4a", 0.4619, 0.2614, 0.6893], ["C", "4a", 0.4734, 0.2822, 0.8734], ["O", "4a", 0.0308, 0.1623, 0.1717], ["O", "4a", 0.0499, 0.0693, 0.656], ["O", "4a", 0.0711, 0.2783, 0.9625], ["O", "4a", 0.0885, 0.4666, 0.4313], ["O", "4a", 0.1177, 0.3692, 0.7658], ["O", "4a", 0.1917, 0.1082, 0.8708], ["O", "4a", 0.2551, 0.2992, 0.4955], ["O", "4a", 0.259, 0.496, 0.6145], ["O", "4a", 0.3001, 0.1018, 0.3492], ["O", "4a", 0.3086, 0.0127, 0.0603], ["O", "4a", 0.3474, 0.3981, 0.318], ["O", "4a", 0.3972, 0.2247, 0.0782], ["O", "4a", 0.4754, 0.3511, 0.9173]]}}, "measured": ["Measured at 295 K: a = 9.416 Å, b = 13.905 Å, c = 14.604 Å and β = 91.19° (Femoni et al., Dalton transactions, 2011; COD 7016495). The relaxed volume is 7.6% smaller. In the measured cell, the relaxed fractional coordinates put every atom within 0.24 Å of its measured place."], "notes_on_the_results": {"notes": ["DFT reaches this structure both by itself and after a learned potential has taken the relaxation's first steps. No distortion of lower symmetry was looked for, except any that an order of spins or orbitals brings, so the crystal may be unstable against one.", "Its volume ends 8% smaller than in the measured structure from which it began.", "The formation energy is relative to bcc K, ferromagnetic bcc Fe, H₂ molecules, graphite and O₂ molecules.", "No moments survive from a start with parallel spins.", "The band gap is direct, at the zone-boundary point k = (0, 1, 0). The valence bands are as high at the zone-boundary point k = (0.5, 0.5, −0.5), to within 0.01 eV. Here k is in the reciprocal axes of the conventional cell."]}, "run_times": {"relaxation_and_ground_state": ["The learned potential PET-OMat, first guess at the structure, which DFT may not use (64 atoms): 15 s on 4 vCPUs (Intel Xeon).", "r²SCAN+rVV10 single point, 3 runs (64 atoms): from 31 s (12 k-points, spin-polarised) to 36 s (48 k-points) on 16 vCPUs (AMD EPYC), summing to 1.7 min.", "r²SCAN+rVV10 relaxation, 3 runs (64 atoms): from 19 s (16 k-points, 2 steps) to 56 s (12 k-points, 11 steps) on 16 vCPUs (AMD EPYC), summing to 1.8 min.", "r²SCAN+rVV10 single point with band energies, 2 runs (64 atoms, 16 k-points): 41 s (bands at 37 k-points) and 42 s (bands at 40 k-points) on 16 vCPUs (AMD EPYC).", "Together these used 79 vCPU-minutes."]}}